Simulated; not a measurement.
{"material": "P6₃/mmc Be(10-10) on Cmcm ZrSi₂(021)", "family": "joints between two conductors", "design": {"substrate": "ZrSi2", "film": "Be", "fit": 1}, "method": "One abrupt interface between two stoichiometric slabs in vacuum, at 0 K, with the film strained to the substrate. Indices are on the axes of each space group's standard setting. Each crystal was relaxed beforehand in r²SCAN+rVV10 in VASP. The learned potential PET-MAD ranked its faces and endings, and with D3 chose the arrangement, and but for magnetic metals and some other magnets set the film's thinning and inner displacements and each slab's far face, which DFT holds as they are. r²SCAN+rVV10 in our DFT code (PAW, 480 eV, dipole correction) relaxed up to 6 Å on each side of the interface, and the same atoms of each slab alone, for up to three pairs of endings. The values are those of the pair with the highest work of separation less the cost of its two cuts, which is the potential's less what the bare slabs gain in DFT.", "check_against_measurements": {"summary": "The works were compared with published values for 30 pairs. The 6 pairs of solid elements, whose values rest on estimated surface energies, were 0.27 J/m² off (root mean square), but the 24 of a metal on a carbide, nitride or boride, mostly measured as liquid drops and then raised by 28% (the median by which the solid metals' calculated surface energies exceed their liquids' measured surface tensions), were 1.3 J/m² too high on average, and their differences hardly beat predicting none (1.15 against 1.26 J/m²). The work functions of 41 faces, nearly all of elements, were 0.31 eV off, and 0.11 eV too low on average. Works between other compounds, and the distance, are unchecked. About a fifth of the library was added after this comparison: most of its magnets, ordered alloys and semimetals, every crystal of over 24 atoms, and those with Pr, Nd or a noble gas.", "properties": {"work of separation": {"bar": "missed, with an error in a change of 1.18 J/m², against a bar of 0.45 and 1.44 for predicting no change", "least_change_taken_as_resolved": "1.45 J/m²"}, "contact potential": {"bar": "missed, with an error in a change of 0.41 eV, against a bar of 0.30 and 0.82 for predicting no change", "least_change_taken_as_resolved": "0.45 eV"}}}, "warnings": ["Nothing tests how far the two crystals would react in time, or whether this interface could be grown. Other faces, endings or oxygen contents can give very different values."], "substrate": {"formula": "ZrSi2", "space_group": "Cmcm", "lattice_lengths_A": [3.682, 14.811, 3.664], "face": "(021)", "cells_in_the_ending": 1, "outer_planes_before_relaxing": "Si, Si at 0.3 Å, Zr₂ at 1.2 Å, Si at 2.0 Å", "on_the_relaxed_bare_face": "each element's outermost atom lies at a depth of 0.0 Å for Si and 1.1 Å for Zr", "bare_work_function_eV": 4.88}, "film": {"formula": "Be", "space_group": "P6_3/mmc", "lattice_lengths_A": [2.261, 2.261, 3.574], "face": "(10-10)", "cells_in_the_ending": 1, "outer_planes_before_relaxing": "Be, Be at 0.7 Å, Be at 2.0 Å, Be at 2.6 Å", "note": "The lattice lengths are the unstrained crystal's, and the bare levels the strained film's.", "bare_work_function_eV": 4.56}, "fit": "11 cells of Be(10-10) on 3 of ZrSi₂(021), with [1-212] along [31-2], in 91.3 Å² and 204 atoms; the film is strained by +2.2% and +0.4% in the plane and −0.4% along its normal", "values": {"work_of_separation_J_per_m2": 2.3, "shortest_distance_across_A": 2.11, "contact_potential_eV": -0.32}, "standard_errors": {}, "definitions": {"work_of_separation_J_per_m2": "The energy to part the interface into two relaxed slabs, with the film still strained.", "shortest_distance_across_A": "The shortest distance between an atom of the substrate and one of the film.", "contact_potential_eV": "The film's work function less the substrate's, on the bare faces that join."}, "search": ["the learned potential PET-MAD, with D3's dispersion, relaxed 32 placings, and has a work of separation of 2.70 J/m² for this one", "ZrSi₂ ends, before relaxing and in one cell of its face, in Si, Si at 0.3 Å, Zr₂ at 1.2 Å, Si at 2.0 Å", "Be ends, before relaxing and in one cell of its face, in Be, Be at 0.7 Å, Be at 2.0 Å, Be at 2.6 Å"], "other_endings": [], "bonding": "shortest distance across 2.11 Å (Be–Si, the film's atom first); contacts within 1.17 times their covalent radii and 0.7 Å of both atoms' shortest: Be–Si 16.4 per nm² at 2.11–2.41 Å, Be–Zr 11.0 per nm² at 2.60–3.03 Å", "structure": {"cell_A": [[5.523, 8.262, 0.0], [-5.523, 8.262, 0.0], [0.0, 0.0, 38.4]], "symbols": "Si Si Zr Zr Si Si Si Si Zr Zr Si Si Si Si Zr Zr Si Si Si Si Zr Zr Si Si Si Si Zr Zr Si Si Si Si Zr Zr Si Si Si Si Zr Zr Si Si Si Si Zr Zr Si Si Si Si Zr Zr Si Si Si Si Zr Zr Si Si Si Si Zr Zr Si Si Si Si Zr Zr Si Si Be Be Be Be Be Be Be Be Be Be Be Be Be Be Be Be Be Be Be Be Be Be Be Be Be Be Be Be Be Be Be Be Be Be Be Be Be Be Be Be Be Be Be Be Be Be Be Be Be Be Be Be Be Be Be Be Be Be Be Be Be Be Be Be Be Be Be Be Be Be Be Be Be Be Be Be Be Be Be Be Be Be Be Be Be Be Be Be Be Be Be Be Be Be Be Be Be Be Be Be Be Be Be Be Be Be Be Be Be Be Be Be Be Be Be Be Be Be Be Be Be Be Be Be Be Be Be Be Be Be Be Be", "substrate_atoms": 72, "positions_from_the_learned_potential_A": [[0.0, 13.19, 7.38], [0.0, 9.34, 7.85], [-3.68, 6.7, 8.46], [1.84, 11.4, 8.61], [1.84, 8.65, 9.32], [0.0, 13.38, 9.7], [-0.0, 11.18, 10.63], [-3.68, 7.77, 11.06], [1.84, 13.32, 11.72], [1.84, 9.7, 11.98], [0.0, 15.24, 12.65], [0.0, 11.8, 12.99], [-0.0, 9.6, 13.95], [-3.68, 6.16, 14.3], [1.84, 11.71, 15.0], [-0.01, 16.34, 15.24], [-0.01, 13.63, 15.96], [0.01, 10.16, 16.25], [-3.68, 7.91, 17.19], [1.81, 12.88, 17.59], [1.88, 10.16, 18.17], [-0.11, 14.73, 18.59], [-0.06, 11.98, 19.17], [0.17, 8.58, 19.49], [1.84, 4.93, 7.38], [-3.68, 9.34, 7.85], [3.68, 6.7, 8.46], [-1.84, 11.4, 8.61], [-1.84, 8.65, 9.32], [1.84, 5.12, 9.7], [1.84, 2.92, 10.63], [3.68, 7.77, 11.06], [-1.84, 13.32, 11.72], [-1.84, 9.7, 11.98], [1.84, 6.97, 12.65], [1.84, 3.53, 12.99], [-3.68, 9.6, 13.95], [3.68, 6.16, 14.3], [-1.84, 11.71, 14.99], [1.83, 8.08, 15.23], [1.84, 5.37, 15.97], [-3.64, 10.14, 16.25], [3.62, 7.95, 17.23], [-1.89, 12.84, 17.6], [-1.79, 10.07, 18.19], [1.77, 6.46, 18.65], [1.84, 3.59, 19.23], [-3.45, 8.38, 19.5], [-1.84, 4.93, 7.38], [3.68, 9.34, 7.85], [0.0, 6.7, 8.46], [-0.0, 3.14, 8.61], [0.0, 0.39, 9.32], [-1.84, 5.12, 9.7], [-1.84, 2.92, 10.63], [0.0, 7.77, 11.06], [0.0, 5.05, 11.72], [-0.0, 1.44, 11.98], [-1.84, 6.97, 12.65], [-1.84, 3.53, 12.99], [3.68, 9.6, 13.95], [-0.0, 6.16, 14.3], [0.02, 3.44, 14.99], [-1.84, 8.07, 15.23], [-1.83, 5.35, 15.96], [3.71, 10.16, 16.25], [-0.01, 7.94, 17.22], [0.02, 4.53, 17.61], [0.08, 1.73, 18.15], [-1.86, 6.42, 18.59], [-1.74, 3.66, 19.24], [3.77, 8.6, 19.51], [-3.54, 11.07, 31.02], [-1.53, 10.32, 30.5], [1.74, 3.93, 29.13], [-1.78, 11.45, 28.56], [-3.54, 11.07, 27.21], [-1.53, 10.32, 26.62], [1.74, 3.93, 25.3], [-1.77, 11.45, 24.65], [-3.54, 11.05, 23.34], [-1.54, 10.33, 22.68], [1.74, 3.95, 21.46], [-1.81, 11.42, 20.69], [1.48, 5.06, 31.02], [-2.03, 12.57, 30.5], [1.23, 6.19, 29.13], [3.24, 5.44, 28.56], [1.48, 5.06, 27.21], [-2.03, 12.57, 26.62], [1.24, 6.19, 25.3], [3.26, 5.43, 24.69], [1.51, 5.03, 23.37], [-2.0, 12.56, 22.68], [1.28, 6.17, 21.53], [3.24, 5.48, 20.78], [4.5, 8.07, 31.02], [-4.54, 7.32, 30.5], [4.25, 9.19, 29.13], [-4.79, 8.44, 28.56], [4.5, 8.07, 27.21], [-4.54, 7.31, 26.62], [4.25, 9.19, 25.3], [-4.79, 8.44, 24.68], [4.5, 8.06, 23.37], [-4.54, 7.34, 22.73], [4.15, 9.25, 21.61], [-5.17, 8.56, 20.7], [0.98, 7.32, 31.02], [2.99, 6.56, 30.5], [0.73, 8.44, 29.13], [2.74, 7.69, 28.56], [0.98, 7.31, 27.21], [2.99, 6.56, 26.62], [0.73, 8.44, 25.3], [2.75, 7.68, 24.73], [0.99, 7.3, 23.41], [3.03, 6.53, 22.81], [0.73, 8.46, 21.63], [2.68, 7.63, 21.06], [3.99, 10.32, 31.02], [0.48, 1.31, 30.5], [-1.78, 3.18, 29.13], [0.23, 2.43, 28.56], [4.0, 10.32, 27.21], [0.48, 1.31, 26.62], [-1.78, 3.18, 25.3], [0.24, 2.43, 24.69], [3.98, 10.35, 23.41], [0.45, 1.33, 22.72], [-1.79, 3.22, 21.52], [0.13, 2.56, 20.73], [0.48, 9.57, 31.02], [2.49, 8.82, 30.5], [0.23, 10.69, 29.13], [2.24, 9.94, 28.56], [0.48, 9.57, 27.21], [2.49, 8.82, 26.62], [0.23, 10.69, 25.3], [2.23, 9.96, 24.72], [0.45, 9.6, 23.4], [2.45, 8.82, 22.86], [0.24, 10.68, 21.32], [2.25, 9.84, 20.85], [-2.03, 4.31, 31.02], [-0.02, 3.56, 30.5], [-2.28, 5.44, 29.13], [-0.27, 4.69, 28.56], [-2.03, 4.31, 27.21], [-0.02, 3.56, 26.62], [-2.28, 5.44, 25.3], [-0.27, 4.69, 24.69], [-2.04, 4.34, 23.35], [-0.02, 3.58, 22.74], [-2.24, 5.45, 21.36], [-0.23, 4.79, 20.73], [-0.02, 11.82, 31.02], [1.99, 11.07, 30.5], [-0.27, 12.95, 29.13], [1.74, 12.2, 28.56], [-0.02, 11.82, 27.21], [1.99, 11.07, 26.62], [-0.27, 12.95, 25.3], [1.73, 12.21, 24.66], [-0.01, 11.83, 23.32], [1.97, 11.07, 22.72], [-0.23, 12.99, 21.24], [1.82, 12.1, 20.64], [-2.53, 6.56, 31.02], [-0.52, 5.81, 30.5], [-2.78, 7.69, 29.13], [-0.77, 6.94, 28.56], [-2.53, 6.56, 27.21], [-0.52, 5.81, 26.62], [-2.78, 7.69, 25.3], [-0.78, 6.93, 24.72], [-2.53, 6.56, 23.38], [-0.51, 5.81, 22.76], [-2.71, 7.62, 21.5], [-0.62, 6.95, 20.89], [-0.53, 14.08, 31.02], [1.48, 13.32, 30.5], [-0.77, 15.2, 29.13], [1.23, 14.45, 28.56], [-0.52, 14.07, 27.21], [1.49, 13.32, 26.62], [-0.77, 15.2, 25.3], [1.24, 14.44, 24.68], [-0.48, 14.05, 23.35], [1.5, 13.32, 22.64], [-0.76, 15.16, 21.43], [-4.18, 6.32, 20.75], [-3.04, 8.82, 31.02], [-1.03, 8.07, 30.5], [-3.28, 9.94, 29.13], [-1.28, 9.19, 28.56], [-3.03, 8.82, 27.21], [-1.02, 8.07, 26.62], [-3.28, 9.94, 25.3], [-1.29, 9.2, 24.69], [-3.05, 8.83, 23.36], [-1.04, 8.06, 22.8], [-3.36, 9.91, 21.35], [-1.39, 9.13, 20.84]], "relaxed_positions_A": [[0.0, 13.19, 7.38], [0.0, 9.34, 7.85], [-3.68, 6.7, 8.46], [1.84, 11.4, 8.61], [1.84, 8.65, 9.32], [0.0, 13.38, 9.7], [-0.0, 11.18, 10.63], [-3.68, 7.77, 11.06], [1.84, 13.32, 11.72], [1.84, 9.7, 11.98], [0.0, 15.24, 12.65], [0.0, 11.8, 12.99], [0.0, 9.6, 13.95], [-3.68, 6.16, 14.3], [1.84, 11.71, 14.99], [-0.01, 16.34, 15.24], [-0.01, 13.63, 15.96], [0.01, 10.15, 16.25], [-3.69, 7.9, 17.2], [1.84, 12.87, 17.62], [1.89, 10.16, 18.18], [-0.09, 14.73, 18.59], [-0.06, 11.97, 19.17], [0.18, 8.58, 19.51], [1.84, 4.93, 7.38], [-3.68, 9.34, 7.85], [3.68, 6.7, 8.46], [-1.84, 11.4, 8.61], [-1.84, 8.65, 9.32], [1.84, 5.12, 9.7], [1.84, 2.92, 10.63], [3.68, 7.77, 11.06], [-1.84, 13.32, 11.72], [-1.84, 9.7, 11.98], [1.84, 6.97, 12.65], [1.84, 3.53, 12.99], [-3.68, 9.6, 13.95], [3.68, 6.16, 14.3], [-1.84, 11.7, 14.98], [1.84, 8.08, 15.25], [1.84, 5.37, 15.97], [-3.65, 10.12, 16.25], [3.65, 7.95, 17.24], [-1.88, 12.84, 17.6], [-1.78, 10.07, 18.2], [1.79, 6.48, 18.61], [1.85, 3.64, 19.23], [-3.45, 8.41, 19.52], [-1.84, 4.93, 7.38], [3.68, 9.34, 7.85], [0.0, 6.7, 8.46], [-0.0, 3.14, 8.61], [0.0, 0.39, 9.32], [-1.84, 5.12, 9.7], [-1.84, 2.92, 10.63], [0.0, 7.77, 11.06], [0.0, 5.05, 11.72], [-0.0, 1.44, 11.98], [-1.84, 6.97, 12.65], [-1.84, 3.53, 12.99], [3.68, 9.6, 13.95], [0.0, 6.16, 14.3], [0.01, 3.44, 14.99], [-1.84, 8.07, 15.25], [-1.84, 5.36, 15.97], [3.71, 10.15, 16.26], [-0.01, 7.95, 17.22], [0.03, 4.54, 17.66], [0.07, 1.76, 18.18], [-1.84, 6.46, 18.57], [-1.8, 3.71, 19.27], [3.76, 8.6, 19.53], [-3.54, 11.06, 31.11], [-1.53, 10.31, 30.59], [1.74, 3.93, 29.22], [-1.78, 11.44, 28.65], [-3.53, 11.06, 27.3], [-1.53, 10.31, 26.71], [1.74, 3.93, 25.39], [-1.77, 11.44, 24.73], [-3.54, 11.04, 23.43], [-1.53, 10.32, 22.76], [1.74, 3.92, 21.5], [-1.82, 11.4, 20.75], [1.48, 5.05, 31.11], [-2.03, 12.57, 30.59], [1.24, 6.18, 29.22], [3.24, 5.43, 28.65], [1.49, 5.05, 27.3], [-2.03, 12.57, 26.71], [1.24, 6.18, 25.39], [3.26, 5.42, 24.73], [1.5, 5.02, 23.43], [-2.0, 12.55, 22.72], [1.28, 6.16, 21.58], [3.21, 5.46, 20.77], [4.5, 8.06, 31.11], [-4.54, 7.31, 30.59], [4.25, 9.19, 29.22], [-4.79, 8.43, 28.65], [4.5, 8.06, 27.3], [-4.54, 7.31, 26.71], [4.25, 9.19, 25.39], [-4.79, 8.42, 24.75], [4.49, 8.04, 23.44], [-4.53, 7.34, 22.77], [4.14, 9.23, 21.65], [-5.17, 8.57, 20.73], [0.98, 7.31, 31.11], [2.99, 6.56, 30.59], [0.73, 8.43, 29.22], [2.74, 7.68, 28.65], [0.98, 7.31, 27.3], [2.99, 6.56, 26.71], [0.73, 8.43, 25.39], [2.75, 7.68, 24.79], [0.99, 7.28, 23.47], [3.03, 6.52, 22.85], [0.72, 8.43, 21.68], [2.65, 7.62, 21.1], [4.0, 10.31, 31.11], [0.48, 1.3, 30.59], [-1.78, 3.18, 29.22], [0.23, 2.43, 28.65], [4.0, 10.31, 27.3], [0.48, 1.3, 26.71], [-1.78, 3.18, 25.39], [0.24, 2.42, 24.76], [3.97, 10.34, 23.48], [0.45, 1.31, 22.79], [-1.8, 3.18, 21.55], [0.14, 2.54, 20.81], [0.48, 9.56, 31.11], [2.49, 8.81, 30.59], [0.23, 10.69, 29.22], [2.24, 9.94, 28.65], [0.48, 9.56, 27.3], [2.49, 8.81, 26.71], [0.23, 10.69, 25.39], [2.23, 9.95, 24.78], [0.45, 9.6, 23.46], [2.45, 8.82, 22.9], [0.22, 10.69, 21.41], [2.21, 9.82, 20.9], [-2.03, 4.3, 31.11], [-0.02, 3.55, 30.59], [-2.28, 5.43, 29.22], [-0.27, 4.68, 28.65], [-2.03, 4.3, 27.3], [-0.02, 3.55, 26.71], [-2.28, 5.43, 25.39], [-0.27, 4.68, 24.74], [-2.04, 4.33, 23.39], [-0.03, 3.55, 22.78], [-2.24, 5.41, 21.3], [-0.2, 4.75, 20.75], [-0.02, 11.82, 31.11], [1.99, 11.06, 30.59], [-0.27, 12.94, 29.22], [1.74, 12.19, 28.65], [-0.02, 11.81, 27.3], [1.99, 11.06, 26.71], [-0.27, 12.94, 25.39], [1.73, 12.2, 24.72], [-0.01, 11.83, 23.39], [1.97, 11.06, 22.78], [-0.23, 13.02, 21.21], [1.8, 12.02, 20.7], [-2.53, 6.56, 31.11], [-0.52, 5.81, 30.59], [-2.78, 7.68, 29.22], [-0.77, 6.93, 28.65], [-2.53, 6.56, 27.3], [-0.52, 5.8, 26.71], [-2.78, 7.68, 25.39], [-0.77, 6.93, 24.77], [-2.53, 6.55, 23.44], [-0.51, 5.81, 22.78], [-2.7, 7.6, 21.55], [-0.62, 6.94, 20.91], [-0.52, 14.07, 31.11], [1.49, 13.32, 30.59], [-0.77, 15.19, 29.22], [1.24, 14.44, 28.65], [-0.52, 14.07, 27.3], [1.49, 13.32, 26.71], [-0.77, 15.19, 25.39], [1.24, 14.43, 24.74], [-0.48, 14.06, 23.4], [1.5, 13.32, 22.66], [-0.77, 15.17, 21.46], [-4.19, 6.35, 20.76], [-3.03, 8.81, 31.11], [-1.02, 8.06, 30.59], [-3.28, 9.94, 29.22], [-1.27, 9.19, 28.65], [-3.03, 8.81, 27.3], [-1.02, 8.06, 26.71], [-3.28, 9.94, 25.39], [-1.29, 9.2, 24.76], [-3.05, 8.81, 23.43], [-1.04, 8.06, 22.85], [-3.36, 9.89, 21.43], [-1.41, 9.14, 20.86]], "largest_force_eV_per_A": 0.035}, "run_times": ["structure search with the learned potential PET-MAD and D3 (204 atoms): 359 s on 16 vCPUs (AMD EPYC).", "r²SCAN+rVV10 relaxation of a slab in our DFT code, 3 runs (72 to 204 atoms): 53 to 269 s each on 16 vCPUs (AMD EPYC, Intel Xeon).", "r²SCAN+rVV10 single point of a slab in our DFT code, 3 runs (72 to 204 atoms): 43 to 456 s each on 16 vCPUs (AMD EPYC, Intel Xeon)."]}